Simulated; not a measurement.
{"formula": "Ba2Ga", "space_group": "Pnma", "property": "altermagnetism and spin splitting", "method": {"name": "r²SCAN", "program": "dft", "known_error": "Its classing of a given order agreed with a second analysis for all 137 antiferromagnets in our tests, so it is as sure as the calculated order and structure."}, "caution": "The crystal's structure or ground state is in some doubt; see the notes after the results.", "structure": {"cell": {"a": 8.248, "b": 5.656, "c": 10.486}, "sites": [["Ba", "4c", 0.0137, 0.25, 0.1773], ["Ba", "4c", 0.1541, 0.25, 0.5822], ["Ga", "4c", 0.2461, 0.25, 0.8978]], "relaxed_in": "r²SCAN", "starting_structure": "a calculated one from the Alexandria database"}, "values": {"is_altermagnet": false, "largest_spin_moment_within_a_sphere_μB": 0.19}, "ground_state": {"method": "r²SCAN", "program": "dft", "energy_above_hull_meV_per_atom": 23, "magnetic_order": "antiferromagnetic", "kind_of_order_is_decided_in_this_method": false}, "notes_on_the_results": {"notes": ["In the calculated order, spins are opposed in half of the Ga–Ga pairs at 5.16 Å and in none at 5.39 Å. The real crystal's pattern can be another.", "It isn't an altermagnet, since a translation takes one spin's atoms to the other's, which makes the two spins' bands the same at every k-point. None of the orders that were searched is one.", "The remaining notes are on the crystal's structure and ground state.", "Learned potentials relaxed some other structures of this formula and put them higher, and DFT didn't calculate them, so one may still be lower.", "The magnetic order is undecided, since the lowest states are too close to rank with confidence. DFT often gives a metal weak moments that the real one lacks, so this one's may not be real.", "In its magnetic order, a distortion strains the crystal by up to 0.3%, which is averaged out in the structure that is given."]}}